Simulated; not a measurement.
{"formula": "VP2S6", "space_group": "P1", "property": "magnetic ground state among collinear orders", "method": {"name": "r²SCAN+rVV10", "program": "dft", "known_error": "On insulators without a U in our tests, it told rightly whether a magnet has a net moment or is an antiferromagnet in 124 of 135, missed measured ordered moments by 0.4 μB on average, and gave an order to 9 of 22 that really have none. Its competing phases and elements may have used one too. Put on one zero, their energies agreed within 0.13 meV per atom in nine of ten, but about one magnetic run in fifty ended in another state."}, "notes": ["The moments are spins alone, and a site's is that within a sphere whose radius is about 0.4 of its atom's shortest bond.", "A label such as S2 counts that element's sites, in the structure's order.", "Without a U, the gap in r²SCAN+rVV10 of a compound with moments on an open d shell can be several times too narrow."], "caution": "Some of these results are doubtful; see the notes after them.", "values": {"magnetic_order": "ferromagnetic", "kind_of_order_is_decided_in_this_method": false, "net_moment_μB_per_formula_unit": 1.0, "magnetisation_T": 0.061, "site_moments_μB": {"V": 1.1, "S2": -0.04, "S4": -0.04, "S5": -0.04, "S1": -0.04}, "list_of_orders_from_another_structure_or_filling": [{"order": "spins opposed in 1/3 of the V–V pairs at 5.96 Å and 1/3 at 7.22 Å", "energy_meV_per_magnetic_atom": -3.6}, {"order": "parallel spins", "energy_meV_per_magnetic_atom": 0}, {"order": "spins opposed in 2/3 of the V–V pairs at 5.96 Å and 1/3 at 7.22 Å", "energy_meV_per_magnetic_atom": 3.2}, {"order": "spins opposed in 2/3 of the V–V pairs at 5.96 Å and 2/3 at 7.22 Å", "energy_meV_per_magnetic_atom": 5.4}]}, "structure": {"cell": {"a": 5.891, "b": 5.93, "c": 7.114, "alpha": 66.01, "beta": 66.42, "gamma": 60.23}, "sites": [["V", "1a", 0, 0, 0], ["P", "1a", 0.6257, 0.5886, 0.1708], ["P", "1a", 0.7286, 0.7024, 0.8281], ["S", "1a", 0.0743, 0.3784, 0.7511], ["S", "1a", 0.2483, 0.8756, 0.2486], ["S", "1a", 0.4088, 0.7568, 0.7513], ["S", "1a", 0.6279, 0.2146, 0.2486], ["S", "1a", 0.7944, 0.0403, 0.7505], ["S", "1a", 0.9165, 0.5908, 0.2485]], "relaxed_in": "r²SCAN+rVV10", "starting_structure": "a calculated one from the Alexandria database"}, "ground_state": {"method": "r²SCAN+rVV10", "program": "dft", "energy_above_hull_meV_per_atom": 35}, "notes_on_the_results": {"notes": ["Opposed spins lay about as low or lower in the rougher runs, and that order may not have been relaxed in the structure by which parallel spins then gained, so the kind of order isn't decided.", "By their coarse meshes of k-points, the list's energies can be several meV off.", "The runs in the list of orders had another structure, spin state or filling of the orbitals than the ground state, so their energies don't measure the coupling of its spins.", "The crystal's relaxation began in space group R3 with 9 atoms in the primitive cell, and didn't keep that symmetry.", "This is the lowest state found from ten collinear starts. The list's distances and energies, per V, are from rougher runs with fewer k-points, on the structure to which parallel spins first relaxed. With the two compared states relaxed and with the full k-points, the best other state of short period lies 12.6 meV per V higher. An order that turns over less often, as with two layers up and two down, lies closer to parallel spins, at +4.9 meV per V with the full k-points, but isn't counted as the best other state. The list leaves out further states, from +10.0 up.", "Parallel spins gain 133 meV per V by a distortion that changes the crystal's symmetry, to which an opposed order led, and the comparison allows for that."]}}